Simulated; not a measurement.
{"formula": "CH6CaN2O10Re2", "space_group": "P-1", "property": "one free layer's structure and bands, and the energy to peel it off the crystal", "method": {"name": "r²SCAN+rVV10, with HSE06 for the gap that is marked so", "program": "dft", "known_error": "In our tests its exfoliation energies lay within the wide scatter of measurements for three crystals and 35% under the one measurement for a fourth, the gaps of 11 monolayers were on average a fifth narrower than tunnelling spectra give on a substrate (which itself narrows them), and the ionisation energies of three dichalcogenides were within 0.15 eV of the usual values on a substrate, so that with the narrow gaps their affinities came out 0.4 to 0.6 eV too large, while wide-gap BN's ionisation energy was 1.5 eV too small. Those tests were all without HSE06."}, "notes": ["The layers touch through hydrogen atoms and may be held by hydrogen bonds, which hold none of the crystals in our tests.", "Here k is in the reciprocal vectors of the layer's cell.", "The layer's other figures leave out spin–orbit coupling.", "The shortest contact between the crystal's layers is O–H.", "The layer was relaxed with about 14 Å of vacuum between its images, keeping its symmetry, and wasn't tested for distortions or unstable vibrations. Its cell is converged to about 0.3% by its stress, with any steps made between relaxations in fixed cells.", "The space group and the ground state are the bulk crystal's, as are the sizes of the errors in the later notes, though their warnings about the method hold for the layer too.", "The remaining notes are on the crystal's structure and ground state.", "The gap in r²SCAN+rVV10 is typically 20 to 30% too narrow, by our tests."], "caution": "Some of these results are doubtful; see the notes after them.", "structure": {"free_layer": {"layer_group_in_its_standard_setting": "p-1", "cell": {"a": 7.195, "b": 8.904, "gamma": 103.54}, "columns": ["element", "x", "y", "height_Å"], "atoms": [["Ca", 0.583, 0.7219, -0.245], ["Ca", 0.417, 0.2781, 0.245], ["Re", 0.3268, 0.9658, -2.645], ["Re", 0.8612, 0.1768, -1.161], ["Re", 0.1388, 0.8232, 1.161], ["Re", 0.6732, 0.0342, 2.645], ["C", 0.2719, 0.4659, -2.159], ["C", 0.7281, 0.5341, 2.159], ["O", 0.3429, 0.9932, -4.332], ["O", 0.8646, 0.1973, -2.867], ["O", 0.0883, 0.9133, -2.19], ["O", 0.4379, 0.8201, -2.189], ["O", 0.7725, 0.6823, -2.163], ["O", 0.4359, 0.1384, -1.856], ["O", 0.4029, 0.4842, -1.29], ["O", 0.7392, 0.9929, -0.705], ["O", 0.0934, 0.2155, -0.574], ["O", 0.7487, 0.3085, -0.415], ["O", 0.2513, 0.6915, 0.415], ["O", 0.9066, 0.7845, 0.574], ["O", 0.2608, 0.0071, 0.705], ["O", 0.5971, 0.5158, 1.29], ["O", 0.5641, 0.8616, 1.856], ["O", 0.2274, 0.3177, 2.163], ["O", 0.5621, 0.1799, 2.189], ["O", 0.9117, 0.0867, 2.19], ["O", 0.1354, 0.8027, 2.867], ["O", 0.6571, 0.0068, 4.332], ["N", 0.2853, 0.388, -3.298], ["N", 0.1181, 0.5237, -1.976], ["N", 0.8819, 0.4763, 1.976], ["N", 0.7147, 0.612, 3.298], ["H", 0.1646, 0.3425, -3.813], ["H", 0.3848, 0.3249, -3.282], ["H", 0.6919, 0.6904, -2.916], ["H", 0.0148, 0.5176, -2.666], ["H", 0.8819, 0.7716, -2.232], ["H", 0.1175, 0.5891, -1.151], ["H", 0.8825, 0.4109, 1.151], ["H", 0.1181, 0.2284, 2.232], ["H", 0.9852, 0.4824, 2.666], ["H", 0.3081, 0.3096, 2.916], ["H", 0.6152, 0.6751, 3.282], ["H", 0.8354, 0.6575, 3.813]], "relaxed_in": "r²SCAN+rVV10"}, "bulk_crystal": {"cell": {"a": 7.212, "b": 8.977, "c": 8.897, "alpha": 110.88, "beta": 90.24, "gamma": 105.15}, "sites": [["Ca", "2i", 0.075, 0.2169, 0.4851], ["Re", "2i", 0.2141, 0.6677, 0.8328], ["Re", "2i", 0.3418, 0.618, 0.3541], ["C", "2i", 0.2572, 0.1215, 0.7604], ["O", "2i", 0.1272, 0.7619, 0.7215], ["O", "2i", 0.123, 0.0649, 0.6453], ["O", "2i", 0.0995, 0.4563, 0.7543], ["O", "2i", 0.1715, 0.7585, 0.0312], ["O", "2i", 0.2184, 0.4698, 0.4278], ["O", "2i", 0.2312, 0.0933, 0.2607], ["O", "2i", 0.2499, 0.7881, 0.4266], ["O", "2i", 0.3159, 0.5396, 0.1464], ["O", "2i", 0.4163, 0.3211, 0.5759], ["O", "2i", 0.4614, 0.7039, 0.8252], ["N", "2i", 0.24, 0.2306, 0.9034], ["N", "2i", 0.4196, 0.0732, 0.7405], ["H", "2i", 0.1288, 0.2807, 0.9108], ["H", "2i", 0.1835, -0.0169, 0.1783], ["H", "2i", 0.3509, 0.2899, 0.9922], ["H", "2i", 0.3343, 0.1574, 0.2199], ["H", "2i", 0.4256, 0.983, 0.6349], ["H", "2i", 0.4665, 0.8775, 0.1738]], "relaxed_in": "r²SCAN+rVV10", "starting_structure": "a calculated one from the Materials Project"}}, "values": {"exfoliation_energy_meV_per_Å2": 24.7, "exfoliation_energy_meV_per_atom": 35, "exfoliation_energy_without_relaxing_the_layer_meV_per_Å2": 36.0, "layer_band_gap_eV": 4.27, "layer_gap_is_direct": null, "layer_least_direct_gap_eV": 4.28, "layer_least_direct_gap_at": "k = (0, 0.5)", "layer_band_gap_hse06_eV": 5.31, "layer_band_gap_with_spin_orbit_eV": 4.24, "layer_ionisation_energy_eV": 7.54, "layer_electron_affinity_eV": 3.27, "layer_magnetic_order": "none", "layer_thickness_between_outermost_nuclei_Å": 8.66, "layer_strain_when_freed_percent": {"least": -1.6, "greatest": 1.3}, "layer_spacing_in_the_crystal_Å": 8.26, "shortest_contact_between_layers_Å": 1.95}, "ground_state": {"method": "r²SCAN+rVV10", "program": "dft", "energy_above_hull_meV_per_atom": 41, "magnetic_order": "none"}, "notes_on_the_results": {"notes": ["The layer changes its shape when it's freed, with atoms moving by up to 0.9 Å.", "The layer's gap comes out indirect, with its valence top at a point near k = (0.13, 0.42) and its conduction bottom at k = (0, 0.5), but by under 0.1 eV, too little for the method to settle.", "In HSE06, by the DFT code, at the same positions and without spin–orbit coupling, the layer's gap is 5.31 eV, direct or nearly so. The crystal's gap in HSE06 is 4.79 eV.", "In the DFT code's r²SCAN+rVV10, the layer's gap is 4.24 eV with spin–orbit coupling and 4.27 eV without."]}, "run_times": {"this_property": ["r²SCAN+rVV10 single point, 19 runs (44 atoms): from 13 s to 25 s (both of those: 48 k-points) on 16 vCPUs, summing to 5.7 min.", "r²SCAN+rVV10 relaxation in a fixed cell, 10 runs (44 atoms): from 31 s (48 k-points, 9 steps) to 70 s (48 k-points, 15 steps) on 16 vCPUs (AMD EPYC), summing to 7.8 min.", "r²SCAN+rVV10 single point with band energies, 4 runs (44 atoms, 12 k-points, cell with vacuum): from 36 s (bands at 31 k-points) to 53 s (bands at 55 k-points) on 16 vCPUs (AMD EPYC), summing to 3.2 min.", "HSE06 single point with band energies (44 atoms, 6 k-points, bands at 2 k-points, cell with vacuum): 47 s on 32 vCPUs (AMD EPYC).", "HSE06 single point with band energies (44 atoms, 12 k-points, bands at 4 k-points): 29 s on 16 vCPUs (AMD EPYC).", "r²SCAN+rVV10+SOC single point with band energies (44 atoms, 6 k-points, bands at 14 k-points, cell with vacuum): 45 s on 16 vCPUs (AMD EPYC).", "Together these used 5.2 vCPU-hours."]}}